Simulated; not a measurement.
{"formula": "CsEu2I5", "space_group": "P2_1/c", "property": "Mössbauer parameters", "of": {"nucleus": "151Eu"}, "method": {"name": "r²SCAN+rVV10", "program": "dft", "known_error": "In our tests its isomer shifts missed 26 measured ones by 1.3 mm/s on average, of a range of 14."}, "notes": ["The parameters are for atoms at rest. Velocities are for the γ ray of 21.54 keV. The coupling is eQVzz, for the ground level's tabulated quadrupole moment Q of +903 mb (Stone, IAEA, INDC(NDS)-0833, 2021). A site's number counts its element's sites in the structure's order.", "The isomer shift is against EuF₃, from the density at the nucleus by a straight line that is fitted to the measured shifts of 26 sites. It spreads the shifts of Eu(II) about half as widely again as they are measured. For Eu(III) it has held only in oxides and a fluoride. Beside Cl and Br, r²SCAN left that ion partly divalent, and its shift 4 mm/s too low. We haven't compared this nucleus's calculated couplings with measured ones.", "Spin–orbit coupling is left out, which can move the gradients at and beside Eu and I. In our tests it moved some heavy elements' by next to nothing, and Bi's in Bi₂Se₃ by over half.", "The gradients are those of the magnetic state, whose order, uneven filling of the orbitals or slight distortion can give a site a gradient or an asymmetry that the structure's symmetry forbids.", "Where the asymmetry is near 1, the signs and Vzz's axis say little.", "The line was fitted to shifts from −13.6 to +0.8 mm/s, so one outside that range may be further off.", "The remaining notes are on the crystal's structure and ground state.", "r²SCAN can make the volume of a compound of divalent Eu 5% too small.", "r²SCAN puts europium's filled 4f states too high, so the real gap may be much wider than r²SCAN's.", "With spin–orbit coupling a gap in r²SCAN+rVV10 is usually too narrow, so it needn't be nearer the real one than the gap without.", "r²SCAN+rVV10 can choose the wrong magnetic order, or give one to a crystal that really has none."], "caution": "The crystal's structure or ground state is in some doubt; see the notes after the results.", "values": {"sites": {"Eu1": {"isomer_shift_mm_per_s": -14.0, "quadrupole_coupling_mm_per_s": 5.45, "Vzz_1e21_V_per_m2": 4.34, "asymmetry": 0.95, "Vzz_axis": "at 71° to its shortest bond (to I)"}, "Eu2": {"isomer_shift_mm_per_s": -14.6, "quadrupole_coupling_mm_per_s": 5.85, "Vzz_1e21_V_per_m2": 4.66, "asymmetry": 0.47, "Vzz_axis": "at 67° to its shortest bond (to I)"}}, "mean_isomer_shift_mm_per_s": -14.3}, "structure": {"cell": {"a": 10.152, "b": 9.023, "c": 14.123, "beta": 90.41}, "sites": [["Cs", "4e", 0.0071, 0.0612, 0.3326], ["Eu", "4e", 0.2547, 0.5761, 0.4926], ["Eu", "4e", 0.4983, 0.5328, 0.1802], ["I", "4e", 0.0398, 0.1789, 0.0728], ["I", "4e", 0.2779, 0.6842, 0.7178], ["I", "4e", 0.2863, 0.1568, 0.8142], ["I", "4e", 0.291, 0.5439, 0.9975], ["I", "4e", 0.4562, 0.1642, 0.0958]], "relaxed_in": "r²SCAN+rVV10", "starting_structure": "a calculated one from the Materials Project"}, "ground_state": {"method": "r²SCAN+rVV10", "program": "dft", "energy_above_hull_meV_per_atom": 0, "magnetic_order": "ferromagnetic", "kind_of_order_is_decided_in_this_method": false}, "notes_on_the_results": {"notes": ["No hyperfine field is given, since in our tests at Eu and Gd its contact part was 3 to 8 times the whole measured field.", "The remaining notes are on the crystal's structure and ground state.", "The magnetic order is undecided, since the lowest states are too close to rank with confidence.", "The gap depends on the order: in r²SCAN+rVV10 and on the same k-points, another state, with opposed spins and no net moment, has a gap that is 0.06 eV wider.", "The ground state's band edges weren't searched for again with spin–orbit coupling, so its gap with that may be too wide."]}, "run_times": {"this_property": ["r²SCAN+rVV10 single point with electric field gradients (32 atoms, 36 k-points, spin-polarised): 3.2 min on 16 vCPUs (AMD EPYC)."]}}